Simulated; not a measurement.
{"series": "Grain boundaries in SnO2 (rutile): symmetric tilt about [001]", "what_changes": "the tilt angle, which is 0° on (100)", "about": "These values are gathered from the members' own records, and the series may have further members that aren't given here. A pair of members is compared in the methods that have both. The methods disagree on it if two put it in opposite orders, each by more than any stated margin, and it's otherwise too close to tell if one is within that margin. Signs are counted likewise. A percentage is null where the mean size is within the margin. Agreement between methods doesn't show that they're right.", "quantities": [{"quantity": "the boundary's energy, in J/m²", "methods_and_checks": ["DFT at 0 K in the DFT code, on the lowest form that a search with potentials found, but for any that was set aside. r²SCAN relaxed it, and HSE06 and PBEsol are single points, scaled to their own bulk volumes. The boundary has the crystal's own composition. The parted faces keep the boundary's repeat, with no larger reconstruction, and may keep part of the boundary. A larger repeat or a further search may find a weaker cut. Too few measurements could be compared to pass or fail our energies of oxides' boundaries. The mean error of r²SCAN was 0.83 J/m² for 2 loosely measured polycrystals, MgO and Al₂O₃ (45% of their size). Two or three ordered boundaries stood for each."], "members": [{"member": "28.1°, Σ17 (410)[001] symmetric tilt boundary", "note": "Few or none of the search's random starts led straight to this form, so a lower one may well exist. The grains are distorted even in their middles (an atom's neighbours lie up to 0.14 Å from their places), so the two boundaries interact. ", "r²SCAN": 1.621, "HSE06": 1.612, "PBEsol": 1.423}, {"member": "36.9°, Σ5 (310)[001] symmetric tilt boundary", "r²SCAN": 1.164, "HSE06": 1.179, "PBEsol": 1.016}, {"member": "53.1°, Σ5 (210)[001] symmetric tilt boundary", "note": "The grains are distorted even in their middles (an atom's neighbours lie up to 0.14 Å from their places), so the two boundaries interact. ", "r²SCAN": 1.432, "HSE06": 1.447, "PBEsol": 1.253}, {"member": "67.4°, Σ13 (320)[001] symmetric tilt boundary", "note": "The grains are distorted even in their middles (an atom's neighbours lie up to 0.24 Å from their places), so the two boundaries interact. ", "r²SCAN": 1.752, "HSE06": 1.783, "PBEsol": 1.547}], "agreement": {"margin": 0.02, "all methods": {"on_each_member's_sign": {"agree": 4, "disagree": 0}, "on_each_pair's_order": {"agree": 6, "disagree": 0}}, "HSE06 against r²SCAN": {"on_each_member's_sign": {"agree": 4, "disagree": 0}, "on_each_pair's_order": {"agree": 6, "disagree": 0}, "mean_difference": 0.013, "mean_absolute_difference_as_percent_of_the_mean_size": 1.2, "mean_absolute_difference_in_changes_between_members_as_percent_of_their_mean_size": 6.1}, "PBEsol against r²SCAN": {"on_each_member's_sign": {"agree": 4, "disagree": 0}, "on_each_pair's_order": {"agree": 6, "disagree": 0}, "mean_difference": -0.182, "mean_absolute_difference_as_percent_of_the_mean_size": 12.2, "mean_absolute_difference_in_changes_between_members_as_percent_of_their_mean_size": 9.7}}}, {"quantity": "the work of separation, in J/m²", "methods_and_checks": ["DFT at 0 K in the DFT code, on the lowest form that a search with potentials found, but for any that was set aside. r²SCAN relaxed it, and HSE06 and PBEsol are single points, scaled to their own bulk volumes. The boundary has the crystal's own composition. The parted faces keep the boundary's repeat, with no larger reconstruction, and may keep part of the boundary. A larger repeat or a further search may find a weaker cut. Too few measurements could be compared to pass or fail our energies of oxides' boundaries. The mean error of r²SCAN was 0.83 J/m² for 2 loosely measured polycrystals, MgO and Al₂O₃ (45% of their size). Two or three ordered boundaries stood for each."], "members": [{"member": "28.1°, Σ17 (410)[001] symmetric tilt boundary", "note": "Few or none of the search's random starts led straight to this form, so a lower one may well exist. The grains are distorted even in their middles (an atom's neighbours lie up to 0.14 Å from their places), so the two boundaries interact. ", "r²SCAN": 1.57, "HSE06": 1.3, "PBEsol": 1.36}, {"member": "36.9°, Σ5 (310)[001] symmetric tilt boundary", "r²SCAN": 1.94, "HSE06": 1.65, "PBEsol": 1.68}, {"member": "53.1°, Σ5 (210)[001] symmetric tilt boundary", "note": "The grains are distorted even in their middles (an atom's neighbours lie up to 0.14 Å from their places), so the two boundaries interact. ", "r²SCAN": 1.68, "HSE06": 1.4, "PBEsol": 1.45}, {"member": "67.4°, Σ13 (320)[001] symmetric tilt boundary", "note": "The grains are distorted even in their middles (an atom's neighbours lie up to 0.24 Å from their places), so the two boundaries interact. ", "r²SCAN": 1.31, "HSE06": 1.03, "PBEsol": 1.12}], "agreement": {"margin": 0.04, "all methods": {"on_each_member's_sign": {"agree": 4, "disagree": 0}, "on_each_pair's_order": {"agree": 6, "disagree": 0}}, "HSE06 against r²SCAN": {"on_each_member's_sign": {"agree": 4, "disagree": 0}, "on_each_pair's_order": {"agree": 6, "disagree": 0}, "mean_difference": -0.28, "mean_absolute_difference_as_percent_of_the_mean_size": 17.2, "mean_absolute_difference_in_changes_between_members_as_percent_of_their_mean_size": 3.0}, "PBEsol against r²SCAN": {"on_each_member's_sign": {"agree": 4, "disagree": 0}, "on_each_pair's_order": {"agree": 6, "disagree": 0}, "mean_difference": -0.222, "mean_absolute_difference_as_percent_of_the_mean_size": 13.7, "mean_absolute_difference_in_changes_between_members_as_percent_of_their_mean_size": 11.5}}}, {"quantity": "the excess volume, in Å³/Å²", "methods_and_checks": ["DFT at 0 K in the DFT code, on the lowest form that a search with potentials found, but for any that was set aside. r²SCAN relaxed it, and HSE06 and PBEsol are single points, scaled to their own bulk volumes. The boundary has the crystal's own composition. The parted faces keep the boundary's repeat, with no larger reconstruction, and may keep part of the boundary. A larger repeat or a further search may find a weaker cut. Too few measurements could be compared to pass or fail our energies of oxides' boundaries. The mean error of r²SCAN was 0.83 J/m² for 2 loosely measured polycrystals, MgO and Al₂O₃ (45% of their size). Two or three ordered boundaries stood for each."], "members": [{"member": "28.1°, Σ17 (410)[001] symmetric tilt boundary", "note": "Few or none of the search's random starts led straight to this form, so a lower one may well exist. The grains are distorted even in their middles (an atom's neighbours lie up to 0.14 Å from their places), so the two boundaries interact. ", "r²SCAN": 0.31}, {"member": "36.9°, Σ5 (310)[001] symmetric tilt boundary", "r²SCAN": 0.09}, {"member": "53.1°, Σ5 (210)[001] symmetric tilt boundary", "note": "The grains are distorted even in their middles (an atom's neighbours lie up to 0.14 Å from their places), so the two boundaries interact. ", "r²SCAN": 0.12}, {"member": "67.4°, Σ13 (320)[001] symmetric tilt boundary", "note": "The grains are distorted even in their middles (an atom's neighbours lie up to 0.24 Å from their places), so the two boundaries interact. ", "r²SCAN": 0.07}]}]}